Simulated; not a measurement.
{"formula": "Mg3Au4Zn7", "space_group": "C2/m", "property": "Bader charges", "method": {"name": "r²SCAN, with Bader's analysis of the density", "program": "our DFT code", "known_error": "In our tests on over 100 crystals, our DFT code's and VASP's mean charges of an element differed by 0.01 e in the median, and by about 0.3 e at most, in perchlorates, where our DFT code's match a calculation with all the electrons."}, "notes": ["Sites are numbered by element in the order of the structure's list, and are given only where an element's atoms differ by 0.05 e or more.", "A Bader charge is not an oxidation state: in a salt it's usually smaller, and in an alloy it also counts how the atoms share the space.", "Our own script averages the atoms' charges, and gives any maximum of the density on a bond between two like atoms of a non-metal or metalloid to those atoms.", "Electrons between the atoms, as in an electride, count as an atom's unless the density has a maximum there.", "The values leave out spin–orbit coupling."], "values": {"mean_charges_e": {"Mg": 1.6, "Au": -1.38, "Zn": 0.1}, "charges_of_unlike_sites_e": {"Au1": -1.31, "Au2": -1.45, "Zn1": 0.07, "Zn2": 0.2, "Zn3": 0.18, "Zn4": -0.06}, "mean_basin_volumes_Å3": {"Mg": 6.1, "Au": 26.6, "Zn": 14.9}}, "structure": {"cell": {"a": 13.242, "b": 4.189, "c": 10.407, "beta": 127.46}, "sites": [["Mg", "2a", 0, 0, 0], ["Mg", "4i", 0.2916, 0, 0.244], ["Au", "4i", 0.0809, 0, 0.8031], ["Au", "4i", 0.3517, 0, 0.767], ["Zn", "2c", 0, 0, 0.5], ["Zn", "4i", 0.1828, 0, 0.4206], ["Zn", "4i", 0.3391, 0, 0.006], ["Zn", "4i", 0.449, 0, 0.6015]], "relaxed_in": "r²SCAN", "starting_structure": "a calculated one from the Alexandria database"}, "ground_state": {"method": "r²SCAN", "program": "our DFT code", "energy_above_hull_meV_per_atom": 24, "magnetic_order": "none"}, "run_times": {"this_property": ["Our DFT code, r²SCAN single point with Bader charges (14 atoms, 384 k-points): 29 s on 16 vCPUs (AMD EPYC)."]}}